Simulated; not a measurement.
{"formula": "PdIn", "space_group": "Pm-3m", "property": "relaxed structure and ground state", "method": {"name": "MS2", "program": "VASP 6.6.1", "in_general": "The crystal is relaxed with density functional theory in VASP, a plane-wave PAW code, using MS2, a meta-GGA functional, with spin. DFT starts from a learned potential's guess (PET-MAD or PET-OMat) where that lies near the starting structure, and from the starting structure too where the guess goes far. A few collinear magnetic orders are tried wherever a moment survives, and the relaxation keeps the starting symmetry unless such an order lowers it. All this is at 0 K, for perfectly ordered crystals, without zero-point energy, spin–orbit coupling, a Hubbard U or long-range dispersion forces. VASP gives the energies, forces and stresses, and our own optimiser moves the atoms and the cell, with the stress corrected for the finite cutoff. In our tests, runs on one structure settled in states up to 0.17 eV per atom apart, and volumes were up to 8% too small."}, "values": {"volume_Å3_per_atom": 17.12, "density_g_per_cm3": 10.73, "formation_energy_eV_per_atom": -0.572, "band_gap_eV": 0.0, "magnetic_order": "none"}, "structure": {"cell": {"a": 3.247}, "sites": [["Pd", "1a", 0, 0, 0], ["In", "1b", 0.5, 0.5, 0.5]], "relaxed_in": "MS2", "starting_structure": "a calculated one from the Materials Project", "before_relaxation": {"space_group": "Pm-3m", "cell": {"a": 3.272}, "sites": [["Pd", "1a", 0, 0, 0], ["In", "1b", 0.5, 0.5, 0.5]]}}, "notes_on_the_results": {"notes": ["Relaxed PdIn: space group Pm-3m, 2 atoms in the primitive cell, 17.12 Å³ per atom, 10.73 g/cm³", "Neighbours: Pd has 8 In at 2.81 Å and 6 Pd at 3.25 Å. In has 8 Pd at 2.81 Å and 6 In at 3.25 Å.", "Formation energy: −0.572 eV per atom, from fcc Pd (space group Fm-3m, ferromagnetic in MS2, unlike the real metal) and tetragonal In (space group I4/mmm).", "Magnetism: no moments. No lower state came from starting with parallel spins.", "Band gap (MS2): none, so it is a metal. The density of states at the Fermi level, averaged over about 0.1 eV, is 0.31 per eV per atom."]}, "run_times": {"this_calculation": ["VASP, MS2 single point, 3 runs (2 atoms, light settings): from 22 s (1,024 k-points) to 33 s (1,024 k-points, spin-polarised) on 4 vCPUs (AMD EPYC), summing to 82 s.", "The learned potential PET-OMat, finite-difference Hessian to precondition DFT's relaxation, 2 runs (2 atoms): 7 to 11 s each on 4 vCPUs (Intel Xeon).", "VASP, MS2 relaxation, 2 runs (2 atoms, 3 steps): 1.9 min (1,372 k-points) and 2.2 min (3,456 k-points) on 4 vCPUs (AMD EPYC).", "VASP, MS2 single point with band energies (2 atoms, 1,372 k-points, bands at 140 k-points): 78 s on 4 vCPUs (Intel Xeon).", "Together these used 28 vCPU-minutes."]}}